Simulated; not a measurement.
{"formula": "SrPd4Al8", "space_group": "I4/mmm", "property": "orbital make-up of the electronic states", "method": {"name": "r²SCAN, with Löwdin's projections of the states", "program": "our DFT code", "known_error": "In our tests on 61 crystals, our DFT code and VASP agreed within 0.05 eV on a centre and 1 point on a share nine times in ten, but another choice of orbitals often changes a share by 10 to 60% of itself, and typically moves a centre by 0.1 eV, or by 0.3 for an early metal's d and 0.7 for a metal's p."}, "notes": ["Our DFT code projects the states on free atoms' orbitals, made orthogonal by Löwdin's method, and our own script averages over energy, so counts and shares are approximate.", "A shell's centre is the mean energy of the middle 80% of its filled states, over all its element's atoms, and its marks are the means around their 10% and 90% points. Its count includes its share of the bonds, so a formally empty shell has one too.", "Energies are from the Fermi level, and states are counted down to −12 eV, or −17 for Al 3p. A shell may have gaps between its marks, so its centre is a mean and needn't be a level. Weight in a distant band can pull a mark far out, and the centre too.", "Densities of states are of both spins, and are converged to about 5%, except beside narrow peaks and in dips. Those at the Fermi level are averaged over about 0.1 eV, so beside a steep edge they take in its tail.", "The rest of the states lies in shells that aren't named, such as most elements' outer s, or in no orbital, as between the atoms. Most metals' empty p shells aren't projected on, so their neighbours' counts and shares take in part of that weight.", "The empty d shell of Sr is projected on for the shares, and not for the counts.", "The d shell of Sr is wide enough to take in part of the neighbours' states, so its weight at the Fermi level can be too high."], "values": {"filled_shells": {"Pd 4d": {"electrons_per_atom": 9.3, "centre_eV": -4.06, "lower_mark_eV": -5.8, "upper_mark_eV": -2.3}, "Al 3p": {"electrons_per_atom": 2.2, "centre_eV": -3.64, "lower_mark_eV": -7.7, "upper_mark_eV": -0.7}}, "states_at_the_fermi_level_per_eV_per_atom": 0.25, "mean_states_per_eV_per_atom_in_ranges_from_the_fermi_level": {"−1.5 to 0 eV": 0.37, "−0.3 to 0 eV": 0.28, "0 to 0.3 eV": 0.23, "0 to 1.5 eV": 0.24}, "shares_at_the_fermi_level_percent": {"Al 3p": 51, "Pd 4d": 20, "Sr 4d": 12, "the rest": 17}, "states_at_the_fermi_level_per_eV_per_atom_of_its_element": {"Sr 4d": 0.4, "Pd 4d": 0.16, "Al 3p": 0.21}}, "structure": {"cell": {"a": 8.9, "c": 5.418}, "sites": [["Sr", "2a", 0, 0, 0], ["Pd", "8f", 0.25, 0.25, 0.25], ["Al", "8i", 0.3507, 0, 0], ["Al", "8j", 0.2736, 0.5, 0]], "relaxed_in": "r²SCAN", "starting_structure": "a calculated one from the Alexandria database"}, "ground_state": {"method": "r²SCAN", "program": "our DFT code", "energy_above_hull_meV_per_atom": 38, "magnetic_order": "none"}, "notes_on_the_results": {"notes": ["Within 1.5 eV of the Fermi level the density of states, per eV and atom and averaged over about 0.1 eV, is highest (0.47) at −1.35 eV. Within 1.5 eV of the Fermi level it is lowest (0.21) at +1.40 eV."]}, "run_times": {"this_property": ["Our DFT code, r²SCAN single point with density of states, 2 runs (13 atoms, 8×8×8 k-mesh, 14×14×14 k-mesh for the density of states): 23 to 32 s each on 16 vCPUs (AMD EPYC).", "Of these, the runs added for the analysis of the shells (methods run: r²SCAN) used 6.1 vCPU-minutes.", "Of these, the runs added for the analysis of the Fermi level (methods run: r²SCAN) used 8.5 vCPU-minutes.", "A calculation may also rest on runs that weren't added for it."]}}